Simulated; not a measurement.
{"formula": "C19H18FNO", "space_group": "P2_1", "property": "Bader charges", "method": {"name": "r²SCAN+rVV10, with Bader's analysis of the density", "program": "our DFT code", "known_error": "In our tests on over 100 crystals, our DFT code's and VASP's mean charges of an element differed by 0.01 e in the median, and by about 0.3 e at most, in perchlorates, where our DFT code's match a calculation with all the electrons."}, "notes": ["Sites are numbered by element in the order of the structure's list, and are given only where an element's atoms differ by 0.05 e or more.", "A Bader charge is not an oxidation state: in a salt it's usually smaller, and in an alloy it also counts how the atoms share the space.", "Our own script averages the atoms' charges, and gives any maximum of the density on a bond between two like atoms of a non-metal or metalloid to those atoms.", "The remaining notes are on the crystal's structure and ground state.", "In a crystal of molecules, the gap in r²SCAN+rVV10 was typically 35 to 45% narrower than by G₀W₀ in our tests."], "structure": {"cell": {"a": 7.723, "b": 10.284, "c": 9.175, "beta": 95.05}, "sites": [["C", "2a", 0.0039, 0, 0.3422], ["C", "2a", 0.0442, 0.3436, 0.9055], ["C", "2a", 0.0938, 0.9316, 0.109], ["C", "2a", 0.1173, 0.0097, 0.2335], ["C", "2a", 0.1335, 0.4122, 0.672], ["C", "2a", 0.1338, 0.426, 0.2858], ["C", "2a", 0.1539, 0.8942, 0.8468], ["C", "2a", 0.1572, 0.3338, 0.7957], ["C", "2a", 0.2083, 0.7843, 0.7878], ["C", "2a", 0.2238, 0.942, 0.9953], ["C", "2a", 0.2256, 0.6518, 0.3749], ["C", "2a", 0.2668, 0.5256, 0.3339], ["C", "2a", 0.3407, 0.6963, 0.8647], ["C", "2a", 0.3565, 0.7355, 0.4304], ["C", "2a", 0.3777, 0.7311, 0.026], ["C", "2a", 0.3963, 0.8777, 0.0443], ["C", "2a", 0.4292, 0.0703, 0.6015], ["C", "2a", 0.4405, 0.4859, 0.3448], ["C", "2a", 0.4713, 0.1945, 0.5557], ["H", "2a", 0.0214, 0.0633, 0.4369], ["H", "2a", 0.0226, 0.0672, 0.8116], ["H", "2a", 0.0643, 0.283, 1.0025], ["H", "2a", 0.0918, 0.6853, 0.3672], ["H", "2a", 0.1511, 0.7553, 0.6808], ["H", "2a", 0.2232, 0.4066, 0.588], ["H", "2a", 0.2215, 0.0804, 0.2441], ["H", "2a", 0.2645, 0.2656, 0.8077], ["H", "2a", 0.27, 0.6975, 0.0862], ["H", "2a", 0.2953, 0.5957, 0.8524], ["H", "2a", 0.2946, 0.0388, 0.5944], ["H", "2a", 0.3231, 0.8326, 0.4639], ["H", "2a", 0.3699, 0.2574, 0.5065], ["H", "2a", 0.4348, 0.9048, 0.1578], ["H", "2a", 0.4614, 0.7, 0.8094], ["H", "2a", 0.4708, 0.3882, 0.3112], ["H", "2a", 0.4948, 0.9152, 0.9761], ["H", "2a", 0.4939, 0.6813, 0.0729], ["O", "2a", 0.162, 0.3099, 0.3062], ["N", "2a", 0.0195, 0.9727, 0.7807], ["F", "2a", 0.2566, 0.0784, 0.9785]], "relaxed_in": "r²SCAN+rVV10", "starting_structure": "a measured one from the Crystallography Open Database"}, "values": {"mean_charges_e": {"C": 0.1, "H": 0.07, "O": -1.23, "N": -1.3, "F": -0.67}, "charges_of_unlike_sites_e": {"C1": -0.04, "C2": -0.06, "C3": -0.04, "C4": -0.03, "C5": -0.05, "C6": 1.5, "C7": 0.33, "C8": -0.06, "C9": 0.02, "C10": 0.5, "C11": -0.05, "C12": -0.05, "C13": 0.03, "C14": -0.03, "C15": 0.02, "C16": 0.02, "C17": -0.04, "C18": -0.04, "C19": -0.05, "H1": 0.04, "H2": 0.44, "H3": 0.08, "H4": 0.05, "H5": 0.07, "H6": 0.05, "H7": 0.09, "H8": 0.06, "H9": 0.0, "H10": 0.03, "H11": 0.05, "H12": 0.06, "H13": 0.09, "H14": 0.02, "H15": 0.02, "H16": 0.07, "H17": 0.02, "H18": 0.04}, "mean_basin_volumes_Å3": {"C": 10.1, "H": 6.4, "O": 18.2, "N": 13.7, "F": 14.5}}, "ground_state": {"method": "r²SCAN+rVV10", "program": "our DFT code", "energy_above_hull_meV_per_atom": 186, "magnetic_order": "none"}, "notes_on_the_results": {"notes": ["The basins leave out 3% of the cell, where the density is under 0.001 electrons per bohr³."]}, "run_times": {"this_property": ["Our DFT code, r²SCAN+rVV10 single point with Bader charges (80 atoms, 60 k-points): 57 s on 16 vCPUs (Intel Xeon)."]}}